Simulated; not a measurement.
{"formula": "K2ScCrO4", "space_group": "P2/m", "property": "effective masses", "method": {"name": "r²SCAN+U without spin–orbit coupling or phonons, as the bare bands' conductivity masses, averaged over each edge's carriers at 300 K", "program": "The DFT code and BoltzTraP2 26.3.1"}, "notes": ["A carrier's mass is the harmonic mean over directions.", "The distance to the next band is the least at one k-point, among the states within 0.1 eV of the edge.", "The moments are held in their order, which a real crystal may have lost at 300 K. Another order, even of nearly the same energy, can halve or double a heavy mass.", "Values are capped at 50 mₑ. A heavier mass is only rough, and the interpolation's noise can make it far too light.", "These masses can depend strongly on the U, and with the same U two codes differed by a quarter in one of our tests. Real carriers in such a crystal may hop as small polarons, which are left out.", "The remaining notes are on the crystal's structure and ground state.", "In our tests on oxides, the gap in r²SCAN with a U missed measured ones by 0.5 eV on average, and was about as often too wide as too narrow.", "r²SCAN+U can choose the wrong magnetic order, or give one to a crystal that really has none."], "caution": "Some of these results are doubtful; see the notes after them.", "values": {"electron_mass_mₑ": 2.2, "electron_masses_by_direction_mₑ": {"at 14° from the normal to the bc plane": 1.8, "along b": 2.2, "at 14° from c": 3.0}, "electron_density_of_states_mass_mₑ": 2.1, "effective_density_of_conduction_states_at_300_K_per_cm3": 7.4e+19, "distance_to_the_next_conduction_band_of_its_spin_eV": 0.26, "hole_mass_mₑ": 6.5, "hole_masses_by_direction_mₑ": {"along b": 2.8, "along a": 12, "normal to the ab plane": "over 50"}, "hole_density_of_states_mass_mₑ": 10, "effective_density_of_valence_states_at_300_K_per_cm3": 8.2e+20, "distance_to_the_next_valence_band_of_its_spin_eV": 0.31}, "structure": {"cell": {"a": 5.404, "b": 3.141, "c": 6.313, "beta": 106.78}, "sites": [["K", "1a", 0, 0, 0], ["K", "1e", 0.5, 0.5, 0], ["Sc", "1f", 0, 0.5, 0.5], ["Cr", "1g", 0.5, 0, 0.5], ["O", "2m", 0.2342, 0, 0.677], ["O", "2n", 0.2851, 0.5, 0.3267]], "relaxed_in": "r²SCAN+U (U = 1 eV on Cr)", "starting_structure": "a calculated one from the Alexandria database"}, "ground_state": {"method": "r²SCAN+U", "program": "dft", "energy_above_hull_meV_per_atom": 23, "magnetic_order": "antiferromagnetic"}, "notes_on_the_results": {"notes": ["Holes: 2.81 mₑ along b, 11.9 along a and 54 normal to the ab plane, with a harmonic mean of 6.53. Their density-of-states mass, with all bands and valleys, is 10.3 mₑ. At the edge's own wavevector, the next band of its spin lies 0.66 eV lower. Among the states within 0.1 eV of the edge, that vertical distance falls to about 0.31 eV.", "The magnetic cell is twice as large as the crystal's primitive cell. That folds the bands, so the next band can be the same one, brought from another wavevector."], "on_the_method": {"known_error": "We have no test on magnets or on bands as narrow as its holes', whose masses depend strongly on the functional and the U, and whose real carriers often hop as small polarons."}}, "run_times": {"this_property": ["r²SCAN+U single point with band energies, 5 runs (16 atoms, 192 k-points, spin-polarised): from 12 s (bands at 78 k-points) to 43 s (bands at 289 k-points) on 16 vCPUs, summing to 2.1 min.", "BoltzTraP2, band interpolation and Boltzmann transport (16 atoms, 10 bands, 441 irreducible k-points): 13 s on 4 vCPUs (Intel Xeon).", "Together these used 35 vCPU-minutes."]}}